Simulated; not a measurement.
{"series": "Zr in the voids of amorphous W–N", "what_changes": "the share of N", "about": "These values are gathered from the members' own records, and the series may have further members that aren't given here. A pair of members is compared in the methods that have both. The methods disagree on it if two put it in opposite orders, each by more than any stated margin, and it's otherwise too close to tell if one is within that margin. Signs are counted likewise. A percentage is null where the mean size is within the margin. Agreement between methods doesn't show that they're right.", "quantities": [{"quantity": "the mean solution energy of an extra atom that was put into a void, against its element, in eV", "methods_and_checks": ["Plane-wave PAW DFT, on paths that a learned potential proposed, in cells of 100 to 120 atoms that learned potentials quenched. The other methods are single points on them, and PBEsol's and RPBE's are scaled to their own volumes. This missed its check. It rests on three loose measurements of Cu's activation energy, with a mark of 25% on average. The last probably includes the energy of solution, and our mean top over the element is 58% under it. We found no value that we could use for amorphous Ta–N, Ta–Si–N, Ti–Si–N, W–N or a carbide. In 32 scored cases in metallic glasses the same barrier was on average 53% off, and too low in all. So these single hops' barriers and rates shouldn't be taken for those of long-range diffusion. No solution energy was checked. Sites differ, so in nitrides and carbides a case's mean solution energy has a standard error of about 0.24 eV (34% of its typical size), and its mean barrier one of 0.23 eV (18%). In other hosts those are 0.16 eV (26%) and 0.18 eV (16%)."], "members": [{"member": "amorphous W₄N", "note": "In 2 of 6 places it took a host atom's site. Its record has doubts on 1 of 6 places.", "r²SCAN": 0.17, "PBEsol": 0.02, "RPBE": 0.19}, {"member": "amorphous W₂N", "note": "Its record has doubts on 2 of 6 places.", "r²SCAN": -1.58, "PBEsol": -1.57, "RPBE": -1.16}, {"member": "amorphous WN", "r²SCAN": -2.5, "PBEsol": -2.81, "RPBE": -1.97}], "agreement": {"margin": 0.05, "all methods": {"on_each_member's_sign": {"agree": 2, "disagree": 0, "too_close_to_tell": 1}, "on_each_pair's_order": {"agree": 3, "disagree": 0}}, "PBEsol against r²SCAN": {"on_each_member's_sign": {"agree": 2, "disagree": 0, "too_close_to_tell": 1}, "on_each_pair's_order": {"agree": 3, "disagree": 0}, "mean_difference": -0.15, "mean_absolute_difference_as_percent_of_the_mean_size": 11.1, "mean_absolute_difference_in_changes_between_members_as_percent_of_their_mean_size": 12.0}, "RPBE against r²SCAN": {"on_each_member's_sign": {"agree": 3, "disagree": 0}, "on_each_pair's_order": {"agree": 3, "disagree": 0}, "mean_difference": 0.323, "mean_absolute_difference_as_percent_of_the_mean_size": 22.8, "mean_absolute_difference_in_changes_between_members_as_percent_of_their_mean_size": 19.1}}}, {"quantity": "the mean barrier of the lowest single hop that was found from where it came to rest, in eV", "methods_and_checks": ["Plane-wave PAW DFT, on paths that a learned potential proposed, in cells of 100 to 120 atoms that learned potentials quenched. The other methods are single points on them, and PBEsol's and RPBE's are scaled to their own volumes. This missed its check. It rests on three loose measurements of Cu's activation energy, with a mark of 25% on average. The last probably includes the energy of solution, and our mean top over the element is 58% under it. We found no value that we could use for amorphous Ta–N, Ta–Si–N, Ti–Si–N, W–N or a carbide. In 32 scored cases in metallic glasses the same barrier was on average 53% off, and too low in all. So these single hops' barriers and rates shouldn't be taken for those of long-range diffusion. No solution energy was checked. Sites differ, so in nitrides and carbides a case's mean solution energy has a standard error of about 0.24 eV (34% of its typical size), and its mean barrier one of 0.23 eV (18%). In other hosts those are 0.16 eV (26%) and 0.18 eV (16%)."], "members": [{"member": "amorphous W₄N", "note": "5 of 6 places gave a value. In 2 of 6 places it took a host atom's site. Its record has doubts on 1 of 6 places.", "r²SCAN": 2.33, "PBEsol": 2.34, "RPBE": 2.14}, {"member": "amorphous W₂N", "note": "Its record has doubts on 2 of 6 places.", "r²SCAN": 2.48, "PBEsol": 2.34, "RPBE": 2.1}, {"member": "amorphous WN", "r²SCAN": 1.57, "PBEsol": 1.59, "RPBE": 1.46}], "agreement": {"margin": 0.05, "all methods": {"on_each_member's_sign": {"agree": 3, "disagree": 0}, "on_each_pair's_order": {"agree": 2, "disagree": 0, "too_close_to_tell": 1}}, "PBEsol against r²SCAN": {"on_each_member's_sign": {"agree": 3, "disagree": 0}, "on_each_pair's_order": {"agree": 2, "disagree": 0, "too_close_to_tell": 1}, "mean_difference": -0.0367, "mean_absolute_difference_as_percent_of_the_mean_size": 2.7, "mean_absolute_difference_in_changes_between_members_as_percent_of_their_mean_size": 17.6}, "RPBE against r²SCAN": {"on_each_member's_sign": {"agree": 3, "disagree": 0}, "on_each_pair's_order": {"agree": 2, "disagree": 0, "too_close_to_tell": 1}, "mean_difference": -0.227, "mean_absolute_difference_as_percent_of_the_mean_size": 10.7, "mean_absolute_difference_in_changes_between_members_as_percent_of_their_mean_size": 29.7}}}, {"quantity": "the mean energy at that hop's top, against the guest's element, in eV", "methods_and_checks": ["Plane-wave PAW DFT, on paths that a learned potential proposed, in cells of 100 to 120 atoms that learned potentials quenched. The other methods are single points on them, and PBEsol's and RPBE's are scaled to their own volumes. This missed its check. It rests on three loose measurements of Cu's activation energy, with a mark of 25% on average. The last probably includes the energy of solution, and our mean top over the element is 58% under it. We found no value that we could use for amorphous Ta–N, Ta–Si–N, Ti–Si–N, W–N or a carbide. In 32 scored cases in metallic glasses the same barrier was on average 53% off, and too low in all. So these single hops' barriers and rates shouldn't be taken for those of long-range diffusion. No solution energy was checked. Sites differ, so in nitrides and carbides a case's mean solution energy has a standard error of about 0.24 eV (34% of its typical size), and its mean barrier one of 0.23 eV (18%). In other hosts those are 0.16 eV (26%) and 0.18 eV (16%)."], "members": [{"member": "amorphous W₄N", "note": "5 of 6 places gave a value. In 2 of 6 places it took a host atom's site. Its record has doubts on 1 of 6 places.", "r²SCAN": 2.35, "PBEsol": 2.18, "RPBE": 2.2}, {"member": "amorphous W₂N", "note": "Its record has doubts on 2 of 6 places.", "r²SCAN": 0.9, "PBEsol": 0.76, "RPBE": 0.94}, {"member": "amorphous WN", "r²SCAN": -0.93, "PBEsol": -1.22, "RPBE": -0.51}], "agreement": {"margin": 0.05, "all methods": {"on_each_member's_sign": {"agree": 3, "disagree": 0}, "on_each_pair's_order": {"agree": 3, "disagree": 0}}, "PBEsol against r²SCAN": {"on_each_member's_sign": {"agree": 3, "disagree": 0}, "on_each_pair's_order": {"agree": 3, "disagree": 0}, "mean_difference": -0.2, "mean_absolute_difference_as_percent_of_the_mean_size": 14.4, "mean_absolute_difference_in_changes_between_members_as_percent_of_their_mean_size": 4.6}, "RPBE against r²SCAN": {"on_each_member's_sign": {"agree": 3, "disagree": 0}, "on_each_pair's_order": {"agree": 3, "disagree": 0}, "mean_difference": 0.103, "mean_absolute_difference_as_percent_of_the_mean_size": 14.6, "mean_absolute_difference_in_changes_between_members_as_percent_of_their_mean_size": 17.4}}}]}